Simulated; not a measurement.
{"material": "amorphous SiO₂/largely crystalline HfO₂ with an oxide layer of 75% Ca and 25% Ra", "family": "dipole layers between amorphous silica and largely crystalline hafnia", "design": {"dopant": "Ca", "codopant": "Ra", "share": 25}, "added_cations_1e14_per_cm2": {"Ca": 5.44, "Ra": 1.81}, "method": "Learned potentials made this structure. NEP89 quenched the two films, and PET-MAD relaxed them, and then, with every mass set to 25 u, melted the middle of the stack at 5000 K, held it at 3200 K for 4.5 ps, cooled it to 1400 K in 9 ps and then to 100 K, and relaxed it. r²SCAN at 500 eV (PAW, Γ point, dipole correction) then relaxed it for up to 12 steps, towards 0.12 eV/Å. Atoms tagged 0 stayed where the potentials put them, and those tagged 2 moved as one body. The undoped stacks' and crystalline oxides' values were calculated beforehand in the DFT code, with the same PAW files. A threshold shift is the vacuum step of a blank, which is the same stack with a layer of HfO₂, less this stack's.", "check_against_measurements": "This method missed its check: for six elements, differences between mean shifts were 0.32 V off, where 0.25 was allowed and predicting no change gives 0.44. That supports a large change's direction, and not its size. The other quantities are unchecked. No measured shift was compared for Ca. No measured shift was compared for Ra.", "limits": "There is no silicon channel, gate metal or fixed charge, and the layer was put at the interface by hand. The potentials have no explicit long-range electrostatics. PET-MAD's energies favour large dipoles more than r²SCAN's do, so it probably exaggerates differences between layers. The slab's free faces can set its gap. The melt's height is fixed by an assumed volume for each oxide, which the added thickness mostly repeats.", "note": "This is one small glass. Its step scatters from glass to glass by 0.6 to 1.2 V, depending on the layer, so only the mean of many is a prediction. A state's shares are as the DFT code divides it among the atoms, and another division would give other shares.", "zero_of_the_shifts": "The blank only adds HfO₂ to HfO₂, which should shift nothing, yet its vacuum step lies 0.26 ± 0.05 V from that of the stack with no layer, for an unknown cause. So the zero of these shifts is unsure by about that much, and those from the blank were mostly more negative than the measured ones.", "threshold_shift_of_all_cells_V": {"mean": -1.107, "standard_error": 0.083, "cells": 127, "mean_from_the_stack_with_no_layer": -0.846}, "r2SCAN": {"vacuum_step_hafnia_less_silica_eV": -0.274, "slab_gap_eV": 3.859, "highest_filled_state_shares": {"Si": 0.0, "O": 0.94, "Hf": 0.04, "Ra": 0.01, "Ca": 0.01}, "lowest_empty_state_shares": {"Si": 0.2, "O": 0.64, "Hf": 0.08, "Ra": 0.01, "Ca": 0.08}, "threshold_shift_V": -0.967, "largest_force_left_eV_per_angstrom": 0.091, "dopants": {"Ca": {"effective_coordination_number": 4.54, "oxygen_bond_angstrom": 2.34, "share_of_its_oxygens_on_Si": 0.6, "share_of_its_oxygens_on_Hf": 0.6}, "Ra": {"effective_coordination_number": 6.77, "oxygen_bond_angstrom": 2.91, "share_of_its_oxygens_on_Si": 0.25, "share_of_its_oxygens_on_Hf": 0.94}}, "Si_O_Si_bridges": 41, "oxygens_on_one_Si": 14, "O_O_bonds": 0}, "structure_from_the_learned_potentials": {"cell_angstrom": [10.5, 10.5, 29.0], "elements": "Si Si O O O O Si Si O Si Si Si O O Si O O O O O Si Si Si O Si Si O O Si Si O Si O O O O O Si Si O O O O O O O O O O O Si O Si O O O Si O O O Si O O O O O O O O Si Si O O O O O Hf Hf Hf O O O Hf O O O O O Hf O Hf O Hf O O O O Hf O O Hf O Hf Hf Hf O O Hf Hf O Hf O O O O O Hf O O O O O Hf Hf Hf O Hf O Hf O O O O O O Hf O O O O O Hf O Hf Ra O O Ca Ra O O O O Ca Ca Ca Ca O Ca O", "tags": "1110111010001000001010101001111100010000111001100100101001011110011001011121111112121222212121211222122211121122221211122121211222111122222211211111111111111111", "positions_angstrom": [[10.212, 2.482, 10.722], [8.054, 1.137, 9.167], [1.931, 5.701, 9.592], [2.651, 1.291, 7.207], [4.129, 8.399, 13.442], [7.921, 8.595, 12.823], [4.164, 7.726, 11.948], [8.625, 1.405, 6.097], [6.416, 5.79, 13.651], [2.862, 2.906, 7.137], [1.826, 6.92, 8.49], [10.411, 3.842, 6.048], [3.664, 6.254, 12.316], [6.499, 3.457, 7.371], [7.624, 4.631, 7.415], [4.256, 3.054, 6.216], [7.015, 5.874, 6.591], [8.949, 10.359, 5.675], [5.702, 7.619, 11.462], [7.37, 8.236, 5.549], [0.114, 1.064, 13.343], [3.783, 0.12, 7.244], [2.208, 4.094, 9.819], [3.461, 9.398, 6.213], [6.859, 8.741, 11.594], [7.291, 8.768, 8.755], [8.755, 1.414, 7.741], [7.244, 3.247, 13.655], [0.875, 0.966, 16.133], [7.635, 3.875, 10.229], [0.401, 2.097, 12.12], [3.259, 3.35, 12.745], [2.096, 7.242, 5.344], [6.136, 8.044, 7.865], [7.091, 1.838, 5.611], [3.526, 1.765, 12.872], [9.135, 4.276, 6.96], [0.604, 6.722, 5.831], [6.324, 7.329, 6.402], [3.176, 3.6, 8.596], [9.051, 1.441, 13.78], [0.428, 10.032, 13.065], [7.121, 2.376, 9.721], [7.843, 4.937, 8.978], [9.776, 2.42, 5.466], [7.731, 8.3, 10.239], [1.504, 8.376, 9.187], [1.421, 3.504, 6.631], [3.222, 7.095, 7.667], [9.068, 3.637, 10.944], [3.409, 7.758, 6.189], [8.639, 8.682, 7.796], [6.287, 4.369, 12.952], [4.869, 7.239, 5.68], [3.361, 8.607, 10.891], [10.0, 7.893, 5.566], [8.78, 8.806, 6.148], [2.165, 0.343, 10.476], [7.026, 10.352, 9.003], [6.56, 4.345, 11.341], [8.507, 2.785, 14.621], [4.707, 4.011, 13.295], [0.827, 3.223, 9.79], [5.224, 0.85, 7.02], [3.758, 9.966, 8.705], [9.661, 3.859, 14.929], [3.05, 3.695, 11.149], [0.204, 5.249, 5.211], [0.657, 6.54, 7.449], [2.562, 9.496, 9.787], [5.748, 2.313, 6.499], [9.373, 1.166, 10.159], [7.945, 5.944, 16.657], [6.341, 9.469, 20.205], [7.87, 2.464, 23.784], [7.535, 9.554, 15.832], [1.237, 3.612, 18.529], [10.127, 0.778, 19.729], [5.278, 7.775, 19.673], [1.133, 2.198, 17.137], [2.433, 6.649, 15.02], [2.62, 5.968, 23.777], [6.039, 6.113, 17.066], [10.312, 2.467, 23.727], [6.117, 4.209, 17.917], [7.872, 5.962, 23.779], [2.613, 9.468, 23.781], [10.265, 7.719, 21.77], [9.016, 7.716, 23.356], [2.15, 4.06, 13.69], [6.429, 9.464, 22.256], [9.953, 0.29, 16.281], [9.017, 0.713, 23.359], [3.765, 8.45, 16.984], [7.543, 4.21, 21.967], [4.315, 6.282, 18.53], [6.163, 0.337, 17.811], [3.764, 0.715, 23.357], [5.016, 0.714, 21.772], [7.545, 0.711, 21.97], [8.217, 0.462, 17.262], [5.016, 7.713, 21.77], [3.764, 7.717, 23.354], [3.766, 4.216, 23.358], [2.782, 6.529, 17.07], [2.039, 10.366, 16.339], [7.783, 2.202, 15.956], [1.18, 5.969, 22.25], [5.59, 9.296, 16.431], [5.789, 2.441, 20.047], [6.43, 5.963, 22.255], [7.544, 7.715, 21.968], [5.016, 4.214, 21.774], [10.267, 0.715, 21.771], [8.962, 9.898, 18.792], [10.312, 5.968, 23.724], [4.364, 6.407, 14.259], [3.545, 0.861, 18.419], [3.19, 3.951, 18.904], [2.294, 7.719, 21.962], [2.295, 0.718, 21.965], [1.067, 9.87, 19.77], [6.429, 2.461, 22.257], [5.104, 0.547, 19.584], [1.177, 9.468, 22.251], [0.949, 2.332, 20.082], [2.454, 9.556, 18.249], [10.308, 9.468, 23.726], [1.18, 2.467, 22.253], [2.618, 2.468, 23.782], [1.505, 7.67, 18.055], [3.853, 9.176, 19.663], [6.226, 5.953, 20.179], [1.495, 4.943, 16.7], [5.054, 9.464, 23.724], [9.017, 4.212, 23.354], [5.06, 2.464, 23.73], [5.062, 5.968, 23.73], [7.865, 9.464, 23.789], [2.294, 4.217, 21.967], [6.397, 7.907, 18.004], [5.02, 4.306, 19.589], [10.266, 4.213, 21.768], [0.861, 5.17, 14.754], [4.365, 2.517, 16.316], [4.429, 5.324, 16.016], [10.216, 6.562, 13.933], [8.02, 7.165, 14.705], [9.425, 7.332, 18.986], [6.178, 10.21, 11.716], [1.108, 1.496, 14.584], [5.757, 7.464, 15.441], [9.008, 1.932, 18.518], [7.011, 0.136, 13.856], [4.357, 0.98, 10.888], [8.452, 3.907, 17.6], [2.939, 10.241, 14.084], [5.005, 0.141, 15.105], [10.145, 8.155, 12.362], [10.22, 4.769, 18.769]]}, "structure_after_r2SCAN": {"cell_angstrom": [10.5, 10.5, 29.0], "elements": "Si Si O O O O Si Si O Si Si Si O O Si O O O O O Si Si Si O Si Si O O Si Si O Si O O O O O Si Si O O O O O O O O O O O Si O Si O O O Si O O O Si O O O O O O O O Si Si O O O O O Hf Hf Hf O O O Hf O O O O O Hf O Hf O Hf O O O O Hf O O Hf O Hf Hf Hf O O Hf Hf O Hf O O O O O Hf O O O O O Hf Hf Hf O Hf O Hf O O O O O O Hf O O O O O Hf O Hf Ra O O Ca Ra O O O O Ca Ca Ca Ca O Ca O", "tags": "1110111010001000001010101001111100010000111001100100101001011110011001011121111112121222212121211222122211121122221211122121211222111122222211211111111111111111", "positions_angstrom": [[10.186, 2.48, 10.716], [8.042, 1.142, 9.168], [1.917, 5.689, 9.575], [2.651, 1.291, 7.207], [4.01, 8.368, 13.406], [7.826, 8.538, 12.855], [4.103, 7.684, 11.927], [8.625, 1.405, 6.097], [6.274, 5.752, 13.656], [2.862, 2.906, 7.137], [1.826, 6.92, 8.49], [10.411, 3.842, 6.048], [3.583, 6.215, 12.282], [6.499, 3.457, 7.371], [7.624, 4.631, 7.415], [4.256, 3.054, 6.216], [7.015, 5.874, 6.591], [8.949, 10.359, 5.675], [5.648, 7.584, 11.458], [7.37, 8.236, 5.549], [0.013, 1.036, 13.321], [3.783, 0.12, 7.244], [2.182, 4.077, 9.812], [3.461, 9.398, 6.213], [6.802, 8.705, 11.606], [7.291, 8.768, 8.755], [8.755, 1.414, 7.741], [7.181, 3.227, 13.565], [0.691, 0.946, 16.138], [7.612, 3.879, 10.23], [0.352, 2.081, 12.117], [3.155, 3.301, 12.755], [2.096, 7.242, 5.344], [6.136, 8.044, 7.865], [7.091, 1.838, 5.611], [3.372, 1.711, 12.907], [9.135, 4.276, 6.96], [0.604, 6.722, 5.831], [6.324, 7.329, 6.402], [3.176, 3.6, 8.596], [8.938, 1.388, 13.724], [0.35, 10.008, 13.04], [7.113, 2.386, 9.701], [7.843, 4.937, 8.978], [9.776, 2.42, 5.466], [7.686, 8.292, 10.244], [1.488, 8.386, 9.13], [1.421, 3.504, 6.631], [3.222, 7.095, 7.667], [9.047, 3.641, 10.943], [3.409, 7.758, 6.189], [8.639, 8.682, 7.796], [6.192, 4.348, 12.916], [4.869, 7.239, 5.68], [3.341, 8.566, 10.836], [10.0, 7.893, 5.566], [8.78, 8.806, 6.148], [2.125, 0.318, 10.456], [7.026, 10.352, 9.003], [6.518, 4.376, 11.307], [8.383, 2.722, 14.574], [4.634, 3.916, 13.224], [0.793, 3.216, 9.764], [5.224, 0.85, 7.02], [3.758, 9.966, 8.705], [9.54, 3.779, 14.924], [2.975, 3.648, 11.152], [0.204, 5.249, 5.211], [0.657, 6.54, 7.449], [2.545, 9.483, 9.765], [5.748, 2.313, 6.499], [9.358, 1.166, 10.149], [7.714, 5.874, 16.686], [6.043, 9.374, 20.252], [7.536, 2.366, 23.832], [7.347, 9.475, 15.862], [1.002, 3.535, 18.582], [9.835, 0.708, 19.773], [4.998, 7.686, 19.71], [0.96, 2.189, 17.121], [2.271, 6.617, 15.01], [2.286, 5.87, 23.825], [5.811, 6.029, 17.097], [9.977, 2.368, 23.774], [5.898, 4.133, 17.97], [7.538, 5.864, 23.827], [2.279, 9.369, 23.829], [9.931, 7.621, 21.818], [8.682, 7.617, 23.404], [2.06, 4.051, 13.68], [6.095, 9.365, 22.304], [9.764, 0.278, 16.291], [8.683, 0.614, 23.406], [3.555, 8.416, 16.981], [7.208, 4.112, 22.015], [4.059, 6.204, 18.53], [5.942, 0.289, 17.839], [3.429, 0.616, 23.404], [4.681, 0.615, 21.82], [7.21, 0.613, 22.018], [8.008, 0.414, 17.273], [4.682, 7.614, 21.818], [3.429, 7.618, 23.401], [3.432, 4.117, 23.406], [2.556, 6.504, 17.07], [1.852, 10.344, 16.347], [7.607, 2.131, 15.877], [0.846, 5.87, 22.298], [5.396, 9.234, 16.482], [5.535, 2.349, 20.103], [6.096, 5.864, 22.303], [7.209, 7.617, 22.016], [4.681, 4.116, 21.821], [9.933, 0.616, 21.819], [8.668, 9.857, 18.811], [9.978, 5.869, 23.772], [4.203, 6.358, 14.268], [3.307, 0.802, 18.472], [2.938, 3.885, 18.978], [1.959, 7.621, 22.01], [1.96, 0.62, 22.013], [0.776, 9.834, 19.731], [6.094, 2.362, 22.304], [4.858, 0.465, 19.621], [0.843, 9.37, 22.299], [0.654, 2.256, 20.12], [2.21, 9.504, 18.265], [9.973, 9.37, 23.774], [0.846, 2.369, 22.301], [2.284, 2.369, 23.83], [1.28, 7.632, 18.041], [3.574, 9.086, 19.675], [5.918, 5.864, 20.23], [1.278, 4.922, 16.716], [4.72, 9.365, 23.772], [8.682, 4.114, 23.402], [4.726, 2.365, 23.778], [4.728, 5.869, 23.778], [7.531, 9.366, 23.837], [1.96, 4.119, 22.015], [6.149, 7.816, 18.055], [4.777, 4.213, 19.629], [9.932, 4.115, 21.816], [0.718, 5.102, 14.776], [4.12, 2.438, 16.388], [4.246, 5.246, 15.989], [10.055, 6.508, 14.029], [7.833, 7.117, 14.773], [9.162, 7.272, 19.002], [6.127, 10.177, 11.728], [0.954, 1.47, 14.592], [5.56, 7.404, 15.468], [8.804, 1.89, 18.494], [6.859, 0.094, 13.922], [4.273, 0.916, 10.996], [8.263, 3.853, 17.574], [2.802, 10.174, 14.153], [4.843, 0.062, 15.128], [10.034, 8.088, 12.478], [10.014, 4.724, 18.792]]}, "run_times": ["melt and quench of 2 cells with the learned potential PET-MAD, 64 runs (160 atoms): 3,443 to 6,582 s each on 4 vCPUs (AMD EPYC, Intel Xeon).", "r²SCAN relaxation, 127 runs (160 atoms): 231 to 2,718 s each on 16 vCPUs (AMD EPYC, Intel Xeon).", "HSE06 single point, 4 runs (160 atoms): 812 to 946 s each on 16 vCPUs (Intel Xeon)."]}